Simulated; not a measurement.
{"film": "amorphous In–Ga–Zn oxide (In:Ga:Zn = 4:1:1)", "defect": "one added H", "series": "Added H atoms in amorphous In–Ga–Zn oxide (In:Ga:Zn = 4:1:1), from site to site", "method": "Plane-wave PAW DFT in our DFT code, at the one k-point (¼, ¼, ¼) and at the film's own fixed lattice. r²SCAN found the structures, with the middle of a smooth cutoff at 330 eV in the searches and then at 540 eV. HSE06, DD-PBE0 and HISS are single points at those structures, at 510 eV. DD-PBE0 has 1/ε∞ = 0.257 of exact exchange, by the film's calculated ε∞, and HISS is a double range-separated hybrid. An even number of electrons was relaxed without spin, and then tested for a lower magnetic state in r²SCAN, but in the hybrids only at saddles with a narrow gap. \"HSE06, relaxed\" is no single point, but has each structure converged again in HSE06. At each charge DFT relaxed starting structures about the site, and for a full shell that stayed there a learned potential proposed more. The lowest form at the site was taken, which needn't be the lowest in the cell. Where hops were searched, it then settled, step by step, into any lower minimum that it reaches with its electrons kept, either over less than 0.2 eV or, if that minimum is no hop away, by a way no higher than its lowest hop. Values are for the settled form unless they say otherwise. H was searched throughout one sphere, of radius 3.5 Å about an O, so its forms lie at different places. At +1 it's a hydroxyl. At −1 it was searched as H⁻ on metal, and separately as a hydroxyl beside two electrons that metals trap within 4.2 Å of the H, and a level takes the lower of those in each method unless it says otherwise. That second search mostly began by drawing two metals together as the O between them made way. It had no learned potential, hops or settling, so how fast its form arises is unknown, and charge 0 wasn't started from it. A formation energy has the Fermi level at the conduction edge, counts O from ½O₂ and H from ½H₂ at rest, and has Kumagai and Oba's correction for a charge's images. A level (q/q′) is the Fermi level at which those charges tie. Levels are counted from the same method's conduction edge in the perfect cell, with its atoms at rest, so a negative one is in the gap and a positive one in the band. That edge is at Γ, from a 2×2×2 mesh. Electrons that spread over more than a quarter of the atoms are the band's, and give no value. Atoms' shares and charges, lengths and harmonic wavenumbers are r²SCAN's. A free energy adds the ideal gas and three modes for each atom that comes or goes, and no other change in the film's vibrations or edges. To see whether the glass itself had relaxed, each full shell's form was undone, with any missing O put back in the best of up to 25 holes. A form one hop away wasn't, and may include such a gain. It's the end of one of the lowest few hops, and others may end lower. In, Ga and Zn count as bonded to O within 2.65, 2.35 and 2.5 Å, and to H within 2.45, 2.2 and 2.25. A bond to O is broken or made if it passes that by 0.15 Å on both sides. Coordinates are in Å from the O, the vacant site, the H or the middle of two H.", "film's_making": "The film is modelled by 7 cubic, periodic and stoichiometric cells of 174 atoms, with no surface and no hydrogen of their own. A learned potential cooled each from a melt, at 10 K/ps from 1,900 to 700 K, at no pressure. 1 more of this film's cells was dropped for beginning to crystallise. r²SCAN relaxed the cells to zero pressure, though a cube keeps a shear stress of about 1 GPa, and aged them: it put a vacancy (neutral, and +2) or a proton at each O, or a hydride beside each metal atom, relaxed, undid that and relaxed again, and kept any form that was over 0.04 eV lower with no O–O or metal–metal bond. A wider search can still find lower ones. A sputtered or ALD film isn't made so, and its structure may differ.", "known_errors": "At 34 sites r²SCAN's search was repeated with twice the effort and another seed. Of their 60 forms, 49 kept their energy within 0.05 eV. Seven came out lower, by up to 0.4 eV (about 30% of r²SCAN's gap), and four higher, by up to 0.75. Forms in five compositions were relaxed again in cells eight times as large, in r²SCAN at the lower cutoff and with no new search. Some bare vacancies then gave their electrons to the band, and fell by 0.4 to 1.5 eV (30% of r²SCAN's gap or more), so the small cell can hold forms that a film wouldn't. They were all three neutral ones whose filled level lay within 0.3 eV of the conduction edge, three of 13 from there to 0.7, and seven of nine at +1 within 0.6, but none of 13 deeper forms. With electrons kept at the defect, 39 levels moved by 0.05 eV (root mean square; 4% of that gap), and 81 formation energies by 0.06, but 20 others, in which more than five atoms move over 0.5 Å, by 0.18 (15%). At the same structures, 16 r²SCAN levels differed in VASP by 0.04 eV, and 40 formation energies by 0.07 (root mean squares; 3 and 5% of the gap). From each method's conduction edge, 29 levels lay on average 0.57 eV higher in r²SCAN than in the RPA with G₀W₀'s edge, and 0.40 higher in HSE06 (19 and 14% of G₀W₀'s gap). DD-PBE0's and HISS's differed from the RPA's by 2 and 5% of it (root mean squares), though their gaps are 17% wider. Those tests were made before the hydroxyl was searched at −1. With about twice the starts its energy stayed within 0.05 eV at 17 of 24 sites, fell at six, by up to 0.3 eV (about 25% of r²SCAN's gap), and rose at one, by 0.4. A site then also starts from the whole cell's other minima, which lowered about one in eight, by a median of 0.3 eV and up to 1.2. Others may be missed by as much. In cells eight times as large, 20 forms with two electrons trapped beside one H were relaxed again too. Five of the nine whose filled level lay over r²SCAN's conduction edge or within 0.3 eV of it gave them to the band, but none of 11 deeper ones. With their electrons kept, their levels moved by 0.05 eV (root mean square; 3% of r²SCAN's gap). With the hydroxyl, 13 r²SCAN levels differed in VASP by 0.02 eV (2% of the gap), and 11 lay on average 0.57 eV over the RPA's, HSE06's 0.36 over, DD-PBE0's 0.04 under and HISS's 0.06 over (19, 12, 1 and 2% of G₀W₀'s gap). The correction for images puts its whole charge at the H, which by a model of two point charges lowers its level by about 0.02 eV.", "lab_check": "We found no measured thermodynamic level or formation energy of this defect in an amorphous film, so those and their trends with composition are unchecked. r²SCAN and HSE06 make H a shallow donor in crystalline ZnO, In₂O₃ and β-Ga₂O₃, as H or muonium is observed to be, while DD-PBE0 and HISS put its (+1/−1) level 0.3 eV under β-Ga₂O₃'s conduction edge. In dense amorphous InGaZnO₄ each method makes the lowest H⁺ stabler than the lowest H⁻ up to the conduction edge, in all eight cells, and in HSE06 no neutral atom was stable at any of 58 sites, as measured carriers and muons imply. A hydroxyl beside two trapped electrons, which was searched after that check, is stabler than the cell's lowest H⁺ at the edge in one of them in DD-PBE0 and HISS, and in none in r²SCAN or HSE06. With no bar set, H⁻'s filled level there (at the 50 or so sites where it stood out from the valence band) was on average 27% shallower in HSE06 than a measured state that grows with H but may be OH's, and 3 to 6% deeper in HISS and DD-PBE0. Five of hydrogen's harmonic wavenumbers in crystalline ZnO and In₂O₃ were 5.3% from measured ones in r²SCAN (root mean square, with the stretches' anharmonicity taken out), which just misses our bar of 5%. HSE06's gap of amorphous InGaZnO₄ is 21% under measured ones, and DD-PBE0's and HISS's are 8 to 9% over.", "cell": {"atoms": "In48 Ga12 Zn12 O102", "side_Å": 13.17, "film's_density_g/cm³": 6.37}, "site": "cell 5, site 165, an O that was chosen at random, apart from its cell's others", "cell's_gap_eV": {"r²SCAN": 1.22, "HSE06": 2.22, "DD-PBE0": 2.98, "HISS": 3.11, "HSE06, relaxed": 2.3}, "calculated_static_permittivity_in_the_correction": 14.0, "charges": [{"charge": "+1", "starting_structures": "55, of which 17 went to another place or bonding", "hydrogen_is": "a hydroxyl", "hydrogen": [{"nearest_O_Å": 0.967, "next_O_Å": 2.47, "between_those_O_Å": 3.21, "nearest_O's_metals": "In at 2.20 Å (6 O), In at 2.21 Å (6 O), In at 2.38 Å (5 O)", "Bader_charge_e": 0.57}], "from_the_chosen_site_Å": 3.15, "film's_change": {"furthest_move": "O by 0.16 Å"}, "atoms_within_3.5_Å_xyz": "H 0.00 0.00 0.00; O -0.80 0.41 0.36; O 2.10 -0.78 1.06; O 1.62 1.89 0.09; In 0.53 1.75 1.80; In -1.60 -0.88 1.95; In -1.76 1.63 -1.20; O -0.24 -2.44 1.59; In 2.98 0.40 -0.42; In 1.43 -2.72 0.35; O -0.11 1.88 -2.55; O -0.26 0.39 3.21; O 2.49 -0.02 -2.44", "H's_wavenumbers_cm⁻¹": [3726, 822, 648], "formation_energy_eV": {"r²SCAN": -0.88, "HSE06": -0.72, "DD-PBE0": -0.4, "HISS": -0.36, "HSE06, relaxed": -0.68}, "of_which_the_images'_correction_in_r²SCAN_eV": 0.11, "to_add_for_a_free_energy_eV": {"for its H, against 0.05 bar of H₂": {"100 °C": 0.44}}}, {"charge": "0", "searched_without": "any start from the hydroxyl beside trapped electrons, which with one electron may be a form too, and the lowest", "starting_structures": "2, of which 2 gave electrons to the conduction band", "no_form": "r²SCAN found none here, and the hybrids weren't tried."}, {"charge": "−1", "searched_as": "H⁻ on metal", "starting_structures": "45, of which 4 went to another place or bonding and 9 gave electrons to the conduction band", "hydrogen_is": "H on metal", "hydrogen": [{"nearest_O_Å": 2.848, "its_metals": "In at 1.80 Å (4 O)", "Bader_charge_e": -0.44}], "from_the_chosen_site_Å": 3.43, "film's_change": {"furthest_move": "In by 0.68 Å", "move_over_0.5_Å": "1 In"}, "atoms_within_3.5_Å_xyz": "H 0.00 0.00 0.00; In 0.86 -0.90 1.30; O 2.38 -1.55 -0.17; O -1.03 1.89 1.92; O 0.02 -2.90 0.78; O 2.44 1.41 -1.11; In 0.75 1.79 -2.40; O 1.90 0.69 2.46; O -0.81 0.30 -3.07; O -0.40 -1.08 2.99; O -0.28 3.20 -1.17; In -1.85 2.87 0.29; In -1.87 -1.45 -2.54; In 2.81 1.80 0.95; In 1.10 -3.12 -1.12", "H's_wavenumbers_cm⁻¹": [1495, 585, 504], "highest_filled_Kohn–Sham_level_with_over_8%_on_H,_where_near_or_over_the_valence_edge_eV": {"r²SCAN": -1.09, "HSE06": -1.91, "DD-PBE0": -2.66, "HISS": -2.71, "HSE06, relaxed": -2.01}, "formation_energy_eV": {"r²SCAN": 1.31, "HSE06": 1.19, "DD-PBE0": 0.86, "HISS": 0.82, "HSE06, relaxed": 1.15}, "of_which_the_images'_correction_in_r²SCAN_eV": 0.1, "to_add_for_a_free_energy_eV": {"for its H, against 0.05 bar of H₂": {"100 °C": 0.27, "250 °C": 0.39}}}, {"charge": "−1", "searched_as": "a hydroxyl beside two trapped electrons", "starting_structures": "99, of which 55 gave electrons to the conduction band, 4 went to another place or bonding and 5 trapped their charge elsewhere in the film", "hydrogen_is": "a hydroxyl", "hydrogen": [{"nearest_O_Å": 0.98, "next_O_Å": 1.81, "between_those_O_Å": 2.77, "nearest_O's_metals": "In at 2.20 Å (6 O), In at 2.32 Å (6 O)", "Bader_charge_e": 0.58}], "trapped_electrons": {"of_the_highest_filled_level": "In with 4 O has 19% (and gains 0.65 e), In with 4 O has 10% (and gains 0.32 e), In with 5 O has 9% (and gains 0.29 e)", "closest_of_those_metals": "In–In at 2.95 Å, against 3.34 in the perfect film"}, "from_the_chosen_site_Å": 2.88, "film's_change": {"furthest_move": "O by 3.75 Å", "move_over_0.5_Å": "1 O and 2 In", "bonds_broken": "4 In–O", "bonds_made": "3 In–O"}, "atoms_within_3.5_Å_xyz": "H 0.00 0.00 0.00; O 0.53 -0.57 -0.59; O -0.64 1.00 1.37; In 1.41 -1.87 0.94; In -1.60 2.14 -0.12; In 0.91 0.70 -2.50; O 0.01 2.33 -1.50; O 2.22 -0.01 2.05; O -0.03 -1.91 2.48; In -1.42 -0.34 2.80; O -2.97 0.78 -1.02; In 3.12 1.05 0.49; In 0.83 1.93 2.60; O 2.89 0.73 -1.58", "H's_wavenumbers_cm⁻¹": [3423, 1122, 649], "trapped_electrons'_Kohn–Sham_level_eV": {"r²SCAN": -0.39, "HSE06": -0.92, "DD-PBE0": -1.63, "HISS": -1.43, "HSE06, relaxed": -0.99}, "formation_energy_eV": {"r²SCAN": 1.02, "HSE06": 0.84, "DD-PBE0": 0.53, "HISS": 0.67, "HSE06, relaxed": 0.82}, "of_which_the_images'_correction_in_r²SCAN_eV": 0.08, "to_add_for_a_free_energy_eV": {"for its H, against 0.05 bar of H₂": {"100 °C": 0.44}}, "relaxed_at_+1,_in_r²SCAN_at_the_lower_cutoff": {"over_the_form_given_at_+1_eV": 1.44, "film's_furthest_atom_from_its_first_place_Å": 2.39}}], "level_(+1/−1)_from_the_conduction_edge_eV": {"r²SCAN": 0.95, "HSE06": 0.78, "DD-PBE0": 0.46, "HISS": 0.52, "HSE06, relaxed": 0.75}, "that_level_with_each_form_at_−1_eV": {"searched as H⁻ on metal": {"r²SCAN": 1.1, "HSE06": 0.96, "DD-PBE0": 0.63, "HISS": 0.59, "HSE06, relaxed": 0.92}, "searched as a hydroxyl beside two trapped electrons": {"r²SCAN": 0.95, "HSE06": 0.78, "DD-PBE0": 0.46, "HISS": 0.52, "HSE06, relaxed": 0.75}}, "stable_charge_at_the_conduction_edge,_before_any_hop": {"r²SCAN": "+1", "HSE06": "+1", "DD-PBE0": "+1", "HISS": "+1", "HSE06, relaxed": "+1"}, "those_methods_agree_on_it": true, "notes": ["In the second form at −1, a start whose charge was trapped further off, and so doesn't count as this defect's, lay 0.2 eV lower in the search.", "In the second form at −1, the film doesn't go back once the defect is undone, but in r²SCAN stays 2.57 eV over where it began."], "note_on_the_runs": "A run of rough relaxations has up to four, with the time of all and the steps of the longest.", "run_times": ["rough r²SCAN relaxations of a search, in our DFT code, 31 runs (174 to 175 atoms): 44 to 554 s each on 8 vCPUs (AMD EPYC).", "relaxations with a learned potential, and not DFT, 2 runs (175 atoms): 7 s each on one shared H100.", "r²SCAN relaxation and single point, in our DFT code, 4 runs (174 to 175 atoms): 207 to 505 s each on 8 vCPUs (AMD EPYC, Intel Xeon).", "single points in HSE06, DD-PBE0, HISS, with the search for lower states, in our DFT code, 3 runs (174 to 175 atoms): 40 to 46 s each on one H200.", "HSE06 relaxation and single point, in our DFT code, 3 runs (174 to 175 atoms): 23 to 29 s each on one H200.", "r²SCAN force constants by finite differences, in our DFT code, 3 runs (175 atoms): 325 to 763 s each on 8 vCPUs (AMD EPYC, Intel Xeon).", "the molecule H₂ in each method, in our DFT code (2 atoms): 136 s on one H200.", "rough r²SCAN relaxations of a search, in our DFT code, 28 runs (174 to 175 atoms): 181 to 2,895 s each on 4 vCPUs (AMD EPYC, Intel Xeon).", "single points in HSE06, DD-PBE0, HISS, with the search for lower states, in our DFT code (175 atoms): 67 s on one H100.", "HSE06 relaxation and single point, in our DFT code (175 atoms): 29 s on one H100.", "r²SCAN relaxation and single point, in our DFT code (174 atoms): 18 s on one H200.", "single points in r²SCAN, HSE06, DD-PBE0, HISS, with the search for lower states, in our DFT code (174 atoms): 136 s on one H200.", "single points in HSE06, with the search for lower states, in our DFT code (174 atoms): 39 s on one H200."]}